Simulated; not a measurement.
{"material": "amorphous Hf₅₆Zr₂₀La₁₉Y₅ oxide", "nominal_atomic_percent": {"Hf": 19.44, "La": 6.6, "O": 65.28, "Y": 1.74, "Zr": 6.94}, "how_its_cells_were_made": "The learned potential PET-MAD-S 1.6 cooled 6 melts of about 99 atoms (starting temperature 4200 to 4500 K) at 95 to 840 K/ps, with its pressure corrected to DFT's, to 45% of their starting temperature, and then to 300 K in a few ps. VASP, in r²SCAN+rVV10 without spin, then relaxed each glass's atoms and volume at 0 K. Springs kept the hot anions from pairing. So fast a quench leaves more disorder than a real glass has, and the composition may really crystallise or unmix.", "cell": "Number 3 of 6. One cell's values scatter about the glass's.", "atoms_in_the_cell": {"Hf": 19, "La": 6, "O": 64, "Y": 2, "Zr": 7}, "structure": {"method": "A learned potential's quench, last relaxed in r²SCAN+rVV10 by our DFT code.", "cubic_cell_side_angstrom": 10.822, "positions_angstrom": {"Hf": [[5.03, 5.93, 6.49], [1.21, 6.55, 3.9], [0.85, 9.74, 2.39], [10.25, 9.97, 10.28], [8.18, 2.12, 5.39], [10.16, 9.5, 5.84], [8.32, 1.7, 9.83], [10.53, 1.73, 7.65], [2.96, 8.78, 5.37], [0.58, 4.16, 9.68], [1.29, 1.22, 4.82], [8.0, 4.72, 0.44], [5.26, 7.9, 3.69], [5.42, 10.31, 9.25], [3.64, 5.05, 9.89], [4.9, 5.26, 2.29], [2.2, 3.68, 2.14], [4.03, 0.31, 2.89], [8.64, 7.8, 8.22]], "La": [[8.23, 0.05, 2.55], [6.57, 9.88, 5.97], [5.4, 2.85, 8.14], [8.17, 6.46, 4.44], [1.25, 7.5, 8.22], [8.49, 4.66, 7.67]], "O": [[8.96, 4.69, 2.33], [0.76, 0.1, 6.55], [6.54, 3.32, 6.04], [3.15, 7.27, 4.06], [5.76, 0.59, 1.91], [2.22, 10.28, 4.07], [3.57, 1.63, 4.32], [0.91, 4.9, 5.03], [8.86, 4.23, 5.15], [7.85, 6.69, 1.22], [9.48, 0.32, 8.81], [1.51, 9.0, 10.23], [10.47, 2.19, 5.56], [4.14, 4.05, 6.07], [0.56, 0.33, 0.9], [4.96, 9.21, 10.8], [10.02, 2.67, 9.64], [2.82, 9.3, 7.31], [8.65, 0.11, 5.74], [8.51, 2.19, 7.47], [5.7, 5.95, 4.13], [4.8, 7.34, 1.84], [3.28, 5.11, 1.12], [7.71, 2.62, 0.87], [2.82, 6.18, 6.83], [0.25, 3.78, 7.66], [1.55, 7.82, 2.01], [3.45, 1.93, 1.62], [10.36, 9.04, 7.82], [5.81, 3.42, 2.68], [9.5, 8.16, 10.06], [6.44, 1.21, 4.63], [2.26, 2.07, 6.5], [2.86, 10.17, 1.52], [1.63, 5.9, 9.96], [5.06, 5.21, 8.36], [9.98, 9.15, 1.56], [6.8, 9.05, 8.47], [0.98, 2.43, 3.22], [5.89, 5.06, 0.52], [10.58, 10.5, 3.94], [10.18, 7.16, 3.54], [10.0, 6.41, 7.72], [7.35, 3.58, 9.45], [7.06, 8.68, 3.76], [1.0, 8.13, 5.43], [3.99, 7.06, 9.98], [8.9, 2.08, 3.47], [4.88, 7.92, 5.89], [3.57, 4.24, 3.5], [4.86, 0.39, 7.42], [3.56, 0.35, 9.61], [1.24, 1.08, 9.03], [9.85, 5.15, 10.55], [7.01, 6.19, 6.56], [4.45, 3.11, 10.28], [6.28, 1.13, 9.84], [7.66, 6.36, 9.3], [1.54, 3.07, 0.27], [2.58, 3.91, 8.6], [8.55, 8.32, 6.1], [0.78, 5.07, 2.46], [4.6, 9.73, 4.25], [8.61, 0.13, 0.3]], "Y": [[10.06, 6.91, 1.21], [6.24, 7.3, 10.61]], "Zr": [[2.1, 4.27, 6.61], [5.11, 2.94, 4.57], [5.7, 2.35, 0.87], [2.22, 1.11, 0.09], [10.12, 3.73, 3.64], [3.06, 8.25, 0.48], [2.67, 0.42, 7.73]]}}, "density": {"method": "The volume that VASP's r²SCAN+rVV10 gave after the learned potential's quench.", "known_error": "It was 4% from the measured density (root mean square) in 45 oxide glasses and dense films.", "g_per_cm3": 7.95}, "thermal_conductivity": {"method": "Calculated by the harmonic theory of Allen and Feldman, in r²SCAN+rVV10 without spin, by our plane-wave PAW DFT code. That relaxed the cell's atoms again at its volume, to 0.003 eV/Å, and found its force constants by perturbation theory, at 500 eV and Γ. They were interpolated to 4×4×4 wavevectors, with the long-ranged forces of the Born charges. A mode's diffusivity sums its couplings to the others by the heat flux, and we gave that sum's delta function a Gaussian's standard deviation of 1.1 meV, which is four spacings of the lower half of the modes. The modes have Bose–Einstein statistics, and the structure is frozen at every temperature. Anharmonicity, the long free paths of sound waves, any electrons' heat and a film's interfaces are left out.", "known_error": "It usually reads low, and it failed its check on films. For about 55 bulk oxide glasses at room temperature, it gave a median 0.8 of the measured value, and 0.65 to 1.1 for eight in ten. About a quarter of those were measured as diffusivities, which we multiplied by our own heat capacities. For 19 oxide and nitride films the median was 0.8 too, but that range was 0.5 to 1.6, and it predicted the changes between one laboratory's films no better than assuming none. In–Zn and In–Ga–Zn oxides read 0.45 to 0.75, and no oxide of Hf or Zr could be checked. Other temperatures are nearly unchecked, and the cold values can be much lower still, as Si₃N₄'s was at 100 K.", "at_300_k_w_per_m_k": 0.814, "along_x_y_and_z_at_300_k_w_per_m_k": [0.852, 0.807, 0.781], "by_temperature_w_per_m_k": {"100 K": 0.41, "150 K": 0.564, "200 K": 0.678, "250 K": 0.758, "300 K": 0.814, "400 K": 0.882, "500 K": 0.919, "600 K": 0.941}}, "dielectric_response": {"method": "Perturbation theory in r²SCAN+rVV10 by our DFT code, on a shifted 2×2×2 mesh, with the ions' part from the harmonic modes at Γ. One soft mode can dominate that part in a cell.", "known_error": "These weren't themselves checked against measurements. In 356 oxide cells both constants were a median 2% above those of a method in VASP, whose static constant erred by about 25% against measured oxides. That one was 1.6 to 1.8 times too high for five of nine films with much La or Zr, and only 0.4 to 0.6 of the four highest measured constants, those of Nb₂O₅, SrTa₂O₆, LaLuO₃ and a bismuth borate.", "electronic_dielectric_constant": 4.48, "static_dielectric_constant": 22.3, "mean_born_charges_e": {"Hf": 4.91, "La": 4.26, "O": -2.53, "Y": 3.97, "Zr": 5.06}}, "notes_on_the_results": {"remarks": ["1 of the 6 melts showed Bragg peaks at first, and ended amorphous only when cooled again, faster."]}, "run_times": ["r²SCAN+rVV10 relaxation, perturbation theory with a field and Allen–Feldman sums in our DFT code (98 atoms): 724 s on 16 vCPUs (AMD EPYC)."]}